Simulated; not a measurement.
{"formula": "BaLaNpO6", "space_group": "P-31c", "property": "electric field gradients and quadrupole couplings", "method": {"name": "r²SCAN", "program": "dft", "known_error": "In our tests on 74 crystals, 83 quadrupole couplings of various elements lay typically 10% from the measured ones, and within 25% four times in five, though small ones can be far off."}, "notes": ["The gradients are for atoms at rest. Vzz is the tensor's principal value of largest size. A coupling is the size of eQVzz/h, for the isotope's tabulated quadrupole moment Q (Stone, IAEA, INDC(NDS)-0833, 2021). The gradients are calculated with harder PAW data than usual, which can change the gradients at elements other than Np by about a tenth.", "Spin–orbit coupling is left out, which can move the gradients at and beside Np. In our tests it moved some heavy elements' by next to nothing, and Bi's in Bi₂Se₃ by over half.", "The remaining notes are on the crystal's structure and ground state.", "Where empty 5f levels set the gap, that in r²SCAN can be far narrower than a hybrid functional's, and we haven't tested it against measurement.", "With spin–orbit coupling a gap in r²SCAN is usually too narrow, so it needn't be nearer the real one than the gap without."], "structure": {"cell": {"a": 6.127, "c": 10.196}, "sites": [["Ba", "2b", 0, 0, 0], ["La", "2c", "1/3", "2/3", 0.25], ["Np", "2d", "2/3", "1/3", 0.25], ["O", "12i", 0.0468, 0.3969, 0.6447]], "relaxed_in": "r²SCAN", "starting_structure": "a calculated one from the Alexandria database"}, "values": {"sites": {"Ba": {"Vzz_1e21_V_per_m2": 5.04, "asymmetry": 0.0, "isotope": "137Ba", "quadrupole_coupling_size_MHz": 28.7, "highest_NQR_line_MHz": 14.4}, "La": {"Vzz_1e21_V_per_m2": 19.0, "asymmetry": 0.0, "isotope": "139La", "quadrupole_coupling_size_MHz": 94.5, "highest_NQR_line_MHz": 20.3}, "Np": {"Vzz_1e21_V_per_m2": 32.6, "asymmetry": 0.0, "Vzz_axis": "along c"}, "O": {"Vzz_1e21_V_per_m2": 2.84, "asymmetry": 0.29, "isotope": "17O", "quadrupole_coupling_size_MHz": 1.76, "highest_NQR_line_MHz": 0.518}}}, "ground_state": {"method": "r²SCAN", "program": "dft", "energy_above_hull_meV_per_atom": 102, "magnetic_order": "none"}, "run_times": {"this_property": ["r²SCAN single point with electric field gradients (18 atoms, 144 k-points, 800 eV cutoff): 50 s on 4 vCPUs (Intel Xeon)."]}}